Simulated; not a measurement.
{"formula": "Ca2LaCu2GaO7", "space_group": "P1", "property": "effective masses", "method": {"name": "r²SCAN without spin–orbit coupling or phonons, as the bare bands' conductivity masses, averaged over each edge's carriers at 300 K", "program": "The DFT code and BoltzTraP2 26.3.1", "known_error": "We have no test on magnets, whose masses depend strongly on the functional."}, "notes": ["A carrier's mass is the harmonic mean over directions.", "The distance to the next band is the least at one k-point, among the states within 0.1 eV of the edge.", "A density-of-states mass is that of one band with both spins which would hold as many carriers.", "The moments are held in their order, which a real crystal may have lost at 300 K. Another order, even of nearly the same energy, can halve or double a heavy mass.", "Values are capped at 50 mₑ. A heavier mass is only rough, and the interpolation's noise can make it far too light.", "Coordinates of k are in the reciprocal axes of the conventional cell.", "The remaining notes are on the crystal's structure and ground state.", "r²SCAN can choose the wrong magnetic order, or give one to a crystal that really has none."], "caution": "Some of these results are doubtful; see the notes after them.", "structure": {"cell": {"a": 5.371, "b": 5.513, "c": 11.736, "alpha": 77.29, "beta": 77.12, "gamma": 89.91}, "sites": [["Ca", "1a", 0, 0, 0], ["Ca", "1a", 0.154, 0.1003, 0.7133], ["Ca", "1a", 0.4985, 0.4307, 0.0025], ["Ca", "1a", 0.8073, 0.809, 0.3926], ["La", "1a", 0.3151, 0.2525, 0.4012], ["La", "1a", 0.6662, 0.6147, 0.7042], ["Cu", "1a", 0.0884, 0.5373, 0.8578], ["Cu", "1a", 0.2481, 0.6929, 0.5488], ["Cu", "1a", 0.5872, 0.0343, 0.8571], ["Cu", "1a", 0.7468, 0.1981, 0.5506], ["Ga", "1a", 0.3807, 0.8074, 0.1943], ["Ga", "1a", 0.8852, 0.443, 0.195], ["O", "1a", 0.0287, 0.7534, 0.1994], ["O", "1a", 0.0471, 0.3671, 0.0571], ["O", "1a", 0.3462, 0.7815, 0.854], ["O", "1a", 0.3437, 0.2894, 0.8347], ["O", "1a", 0.3898, 0.8619, 0.3416], ["O", "1a", 0.4703, 0.962, 0.563], ["O", "1a", 0.5274, 0.474, 0.5346], ["O", "1a", 0.5315, 0.4925, 0.1954], ["O", "1a", 0.5433, 0.0115, 0.0569], ["O", "1a", 0.8484, 0.7953, 0.8506], ["O", "1a", 0.841, 0.3002, 0.8411], ["O", "1a", 0.8806, 0.2387, 0.3416], ["O", "1a", 0.9772, 0.9243, 0.5566], ["O", "1a", 1.0184, 0.4171, 0.5588]], "relaxed_in": "r²SCAN", "starting_structure": "a calculated one from the Materials Project"}, "values": {"electron_mass_mₑ": 1.4, "electron_masses_by_direction_mₑ": {"at 2° from [110]": 0.89, "along [1−10]": 1.0, "normal to the ab plane": "over 50"}, "electron_density_of_states_mass_mₑ": 2.0, "effective_density_of_conduction_states_at_300_K_per_cm3": 7e+19, "conduction_bottom_at": "zone-boundary point k = (0.5, 0.5, 0.5)", "distance_to_the_next_conduction_band_of_its_spin_eV": 0.24, "distance_to_the_conduction_bottom_of_the_other_spin_eV": 0.01, "hole_mass_mₑ": 0.58, "hole_masses_by_direction_mₑ": {"along b": 0.3, "along a": 0.54, "normal to the ab plane": "over 50"}, "hole_density_of_states_mass_mₑ": 1.3, "effective_density_of_valence_states_at_300_K_per_cm3": 3.8e+19, "valence_top_at": "zone-boundary point k = (0, 0.5, 0.5)", "distance_to_the_next_valence_band_of_its_spin_eV": 0.35, "distance_to_the_valence_top_of_the_other_spin_eV": 0.0}, "ground_state": {"method": "r²SCAN", "program": "dft", "energy_above_hull_meV_per_atom": 39, "magnetic_order": "ferrimagnetic"}, "notes_on_the_results": {"notes": ["Electrons, whose edge lies at the zone-boundary point k = (0.5, 0.5, 0.5): 0.89 mₑ at 2° from [110], 1.01 along [1−10] and 780 normal to the ab plane, with a harmonic mean of 1.42. Their density-of-states mass, that of one band with both spins which would hold as many carriers as all their valleys do, is 1.99 mₑ. At the edge's own wavevector, the next band of its spin lies 0.26 eV higher. Among the states within 0.1 eV of the edge, that vertical distance falls to about 0.24 eV. The other spin's edge lies about 0.01 eV higher.", "Holes, whose edge lies at the zone-boundary point k = (0, 0.5, 0.5): 0.30 mₑ along b, 0.54 along a and 24000 normal to the ab plane, with a harmonic mean of 0.58. Their density-of-states mass, that of one band with both spins which would hold as many carriers as all their valleys do, is 1.32 mₑ. At the edge's own wavevector, the next band of its spin lies 0.44 eV lower. Among the states within 0.1 eV of the edge, that vertical distance falls to about 0.35 eV. The other spin's edge lies at about the same level.", "HSE06 puts the valence top at zone-boundary point k = (0, 0.5, 0), so the holes' masses may differ from these.", "The gap of these bands, 0.23 eV, is well under HSE06's, 2.38, but HSE06 can overstate the gaps of such compounds, so either may be the nearer.", "The remaining notes are on the crystal's structure and ground state.", "Learned potentials relaxed some other structures of this formula and put them higher, and DFT didn't calculate them, so one may still be lower.", "Its opposed Cu moments are equal, as in an antiferromagnet, and it counts as ferrimagnetic only because no symmetry relates their sites.", "Without a U, the gap in r²SCAN of a compound with moments on an open d shell can be several times too narrow."]}, "run_times": {"this_property": ["r²SCAN single point with band energies, 5 runs (26 atoms, 324 k-points, spin-polarised): from 3.0 min (bands at 91 k-points) to 5.6 min (bands at 320 k-points) on 16 vCPUs (AMD EPYC), summing to 23 min.", "BoltzTraP2, band interpolation and Boltzmann transport (26 atoms, 8 bands, 592 irreducible k-points): 10 s on 4 vCPUs (AMD EPYC).", "Together these used 6.2 vCPU-hours."]}}